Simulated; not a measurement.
{"formula": "Ni9IrZn2", "space_group": "P4/mmm", "property": "relaxed structure and formation energy", "method": {"name": "r²SCAN", "program": "dft", "known_error": "On magnetic metals in our tests, it missed measured formation enthalpies by 0.08 eV per atom and volumes by 2% on average. Its competing phases and elements may have used any of our builds. Put on one zero, their energies agreed within 0.13 meV per atom in nine of ten, but about one magnetic run in fifty ended in another state."}, "notes": ["A learned potential took the relaxation's first steps, and DFT finished it. No distortion of lower symmetry was looked for, except any that an order of spins or orbitals brings, so the crystal may be unstable against one.", "The values with spin–orbit coupling rest on a further run, with no atom moved and the spins started along c. All the others leave it out.", "The hull is built from a list of measured and predicted phases of these elements, in the same method. Most of those were relaxed by a learned potential and then loosely by DFT, which in a few left the potential's cell as it was.", "In our tests the cohesive energies of 22 transition metals missed by 0.4 eV per atom on average, and a compound carries its elements' errors in proportion.", "The states at the Fermi level are averaged over about 0.1 eV.", "A label such as Ni1 counts that element's sites, in the structure's order.", "The formation energy is relative to ferromagnetic fcc Ni, fcc Ir and hcp Zn.", "Our list of phases has no other structure of this formula, so none was compared.", "The magnetic orders were compared without spin–orbit coupling, which is strong on Ir, and can change which is lowest.", "r²SCAN can give a metal moments that are too large, or that the real one lacks, and can choose the wrong order."], "caution": "Some of these results are doubtful; see the notes after them.", "values": {"formation_energy_eV_per_atom": -0.076, "energy_above_hull_meV_per_atom": 12, "cohesive_energy_eV_per_atom": 4.4, "band_gap_eV": 0.0, "states_at_fermi_level_per_eV_per_atom": 0.78, "unenhanced_sommerfeld_coefficient_mJ_per_K2_per_mol_of_atoms": 1.83, "density_g_per_cm3": 10.51, "volume_Å3_per_atom": 11.21, "magnetic_order": "ferromagnetic", "kind_of_order_is_decided_in_this_method": false, "net_moment_μB_per_formula_unit": 5.55, "formation_energy_with_spin_orbit_eV_per_atom": -0.079, "band_gap_with_spin_orbit_eV": 0.0, "states_at_fermi_level_with_spin_orbit_per_eV_per_atom": 0.76, "dimensions_of_bonding": 3, "is_polar": false, "nearest_neighbours_Å": {"Ni–Zn": 2.48, "Ni–Ni": 2.5, "Ni–Ir": 2.52}, "neighbours": {"Ni1": "4 Ir at 2.52 Å and 8 Ni at 2.52 Å [cuboctahedron]", "Ni2": "4 Zn at 2.48 Å and 8 Ni (4 at 2.50 and 4 at 2.52 Å) [cuboctahedron]", "Ni3": "8 Ni at 2.50 Å and 4 Zn at 2.52 Å [cuboctahedron]", "Ni4": "8 Ni (2 at 2.50 and 6 at 2.52 Å), 2 Zn at 2.52 Å and 2 Ir at 2.52 Å [cuboctahedron]", "Ir": "12 Ni at 2.52 Å [cuboctahedron]", "Zn": "12 Ni (4 at 2.48 and 8 at 2.52 Å) [cuboctahedron]"}, "shortest_distances_of_other_pairs_Å": {"Zn–Zn": 3.44, "Ir–Zn": 3.56, "Ir–Ir": 3.57}, "lowest_mixture_of_other_formulas": [{"formula": "Ni", "share_of_atoms": 0.5}, {"formula": "NiZn", "space_group": "P4/mmm", "share_of_atoms": 0.333, "formation_energy_eV_per_atom": -0.254, "structure_is_from": "the Materials Project"}, {"formula": "NiIr", "space_group": "I4_1/amd", "share_of_atoms": 0.167, "formation_energy_eV_per_atom": -0.021, "structure_is_from": "Alexandria"}], "energy_above_that_mixture_meV_per_atom": 12}, "structure": {"cell": {"a": 3.567, "c": 10.571}, "sites": [["Ni", "1a", 0, 0, 0], ["Ni", "2e", 0, 0.5, 0.5], ["Ni", "2g", 0, 0, 0.3347], ["Ni", "4i", 0, 0.5, 0.1691], ["Ir", "1c", 0.5, 0.5, 0], ["Zn", "2h", 0.5, 0.5, 0.3371]], "relaxed_in": "r²SCAN", "before_relaxation": {"source": "a calculated one from the Alexandria database", "space_group": "P4/mmm", "cell": {"a": 3.598, "c": 10.736}, "sites": [["Ni", "1a", 0, 0, 0], ["Ni", "2e", 0, 0.5, 0.5], ["Ni", "2g", 0, 0, 0.3342], ["Ni", "4i", 0, 0.5, 0.1677], ["Ir", "1c", 0.5, 0.5, 0], ["Zn", "2h", 0.5, 0.5, 0.3361]]}}, "notes_on_the_results": {"notes": ["The relaxed crystal is itself among the listed phases, one from Alexandria.", "The magnetic order is undecided, since the lowest states are too close to rank with confidence."]}, "run_times": {"relaxation_and_ground_state": ["The learned potential PET-OMat, first guess at the structure, which DFT may not use (12 atoms): 11 s on 4 vCPUs (Intel Xeon).", "r²SCAN single point, 21 runs (12 atoms): from 11 s (324 k-points, light settings) to 43 s (324 k-points, spin-polarised, light settings) on 4 vCPUs, summing to 8.0 min.", "r²SCAN single point, 13 runs (spin-polarised): from 14 s (12 atoms, 726 k-points) to 48 s (24 atoms, 200 k-points, light settings) on 16 vCPUs, summing to 7.7 min.", "r²SCAN relaxation, 2 runs (spin-polarised): 15 s (12 atoms, 288 k-points, 6 steps) and 33 s (24 atoms, 144 k-points, 5 steps) on 16 vCPUs.", "r²SCAN single point with band energies (12 atoms, 784 k-points, bands at 164 k-points, spin-polarised): 25 s on 16 vCPUs (AMD EPYC).", "r²SCAN single point with density of states (12 atoms, 128 k-points, 1,024-point k-mesh for the density of states, spin-polarised): 15 s on 16 vCPUs (AMD EPYC).", "r²SCAN+SOC single point with density of states (12 atoms, 128 k-points, 1,024-point k-mesh for the density of states): 34 s on 16 vCPUs (AMD EPYC).", "Together these used 3.1 vCPU-hours."]}}